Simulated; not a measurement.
{"step": "Al(C2H5)(MeCp)* → Al(C2H5)* + (MeCp)*", "abbreviations": {"MeCp": "methylcyclopentadienyl, C6H7"}, "face": "Al₃Sc(111)", "about": "Part of a network of reactions for the thermal atomic layer deposition of Al3Sc on itself. The slab was cut from the crystal at rev-vdW-DF2's lattice (a = 4.094 Å), and is 7.3 Å thick, with its lowest 50% of atoms held and Al and Sc outermost. In rev-vdW-DF2 it had the lowest surface energy of 9 endings of 5 low-index faces that aren't polar, each in its smallest cell, at chemical potentials midway between those of the film's equilibria with its two neighbouring solids. In rev-vdW-DF2's tests of this slab with Cl, CO and an adatom, a finer k-mesh than the energies' moved an energy of adsorption by up to 0.03 eV (2.3%), a wider cell (where the site was the same) by 0.04 eV (2.8%), and more held layers by 0.11 eV (7.6%), where the percentages are of those energies' mean size.", "method": "Plane-wave PAW DFT in our DFT code. rev-vdW-DF2 made the structures and vibrations, from starts that learned potentials proposed, and r²SCAN+rVV10, optB88-vdW and RPBE are single points on those structures. optB88-vdW is close kin to rev-vdW-DF2, so their agreement shows little, and RPBE has no dispersion, so it binds large fragments too weakly. A star marks what is adsorbed. Each fragment is alone in its cell on a clean face, where a film that grows is crowded and rough. Energies are electronic, with no zero-point energy unless they say so. The slab is Al48Sc16, with its lowest 32 atoms held, in a cell of 1.16 nm² by 25 Å, with a dipole correction. Its k-mesh is 2×2 shifted for structures and 3×3 shifted for energies, which are extrapolated from a Gaussian smearing of 0.2 eV. Each energy had a search for lower electronic states. rev-vdW-DF2's also tested for a magnet, and the other methods have spin only where it found one. Wavenumbers are with the slab held still, so by the reduced mass the stretch of a bond to one of its atoms is too low, by up to about half where that atom is much the lighter. Reactants and products are each at their lowest found, and apart, from runs that aren't among those timed here. Atoms count as bonded within 1.22 times the sum of their covalent radii plus 0.1 Å, and hollows of different stacking aren't told apart.", "search": "The learned potential PET-MAD began 32 scans, and refined the lowest, which it also tried at 24 other places. Another learned potential climbed from 32 copies of the lowest tops. DFT tried 2 of the lowest paths, and a lower one may exist. Moves between sites and conformers are taken to be faster than the step. One calculator jumped between all these structures, which is the likely cause of any warning on its trajectory's energy.", "known_errors": ["Against 15 barriers of small molecules on Ru, Rh, Ir and NiAl, derived from measurements (three are those of functionals that match molecular beams, one of them RPBE), the mean absolute error was 0.41 eV (46% of the mean size) in rev-vdW-DF2, 0.50 (55%) in r²SCAN+rVV10, 0.35 (39%) in optB88-vdW and 0.16 (18%) in RPBE. On average rev-vdW-DF2 put the 7 from the gas 0.56 eV (77%) too low, the 5 splittings on the surface 0.29 eV (31%) too low and the 3 recombinations 0.28 eV (22%) too high. In rev-vdW-DF2, 29 differences between them of over 0.2 eV (0.87 on average) were 58% off, and 86% had the right sign. So rev-vdW-DF2 missed our pass mark (0.2 eV and 25%, with differences under 50% off and 85% right in sign). RPBE met it. Trends between faces are barely tested. No measured case had a halogen, a precursor or a large ligand, or was on Mo or a silicide.", "In all 26 whole reactions that were checked against tabulated enthalpies (of metal halides, carbonyls and RuO₄), all four methods put the way from the gaseous precursor to the film too far uphill, by a mean 1.6 to 1.9 eV a molecule (47% to 57% of the mean size). Their spread doesn't show this error, and how it's shared among the steps is unknown.", "A random 162 steps were searched again on PET-MAD alone, about three times as hard and from another seed. In rev-vdW-DF2 its top was over 0.1 eV lower (about 14% of a typical barrier) in 24, and that much higher in 11. Only 10 of the lower ones were converged saddles that lead to the products, and those were at most 0.5 eV lower.", "As a test of the program alone, VASP made r²SCAN+rVV10 single points on the same structures for 1099 steps of smaller fragments without spin. Its barriers differed from our DFT code's by a mean 0.004 eV (0.6% of their mean size), and by at most 0.03."], "outcome": "The top is a saddle that was converged on DFT's forces, with a negative curvature along its mode. DFT relaxations from its two sides gave the structures before and after it. Those could stop at 0.05 eV/Å, so either may be a shelf and no true minimum.", "top_above_the_reactants_eV": {"rev-vdW-DF2": 0.09, "r²SCAN+rVV10": 0.03, "optB88-vdW": 0.11, "RPBE": 0.05, "range": "0.08 eV, of values near zero (0.08 eV without RPBE)"}, "reaction_energy_eV": {"rev-vdW-DF2": -0.83, "r²SCAN+rVV10": -0.89, "optB88-vdW": -0.77, "RPBE": -0.92, "range": "0.15 eV, 18% of their mean size (0.12 eV without RPBE)", "signs": "agree"}, "rates": {"about": "By transition-state theory, at kT/h over the highest in free energy of the top and the two sides, with no tunnelling, diffusion or count of equivalent paths. Where two fragments meet, a constant is per site, and is to be multiplied by both coverages. The adsorbate's atoms vibrate harmonically on a rigid slab, with imaginary modes and those under 50 cm⁻¹ raised to that, which understates the entropy of what is loosely bound.", "°C": [200, 300, 400], "forward": {"rev-vdW-DF2_zero_point_change_to_the_top_eV": 0.0, "rev-vdW-DF2_prefactor_over_the_top_at_300_°C_per_s": "1.4e+12", "log10_rate_constant_per_s": {"rev-vdW-DF2": [11.2, 11.4, 11.5], "r²SCAN+rVV10": [11.9, 11.9, 12.0], "optB88-vdW": [11.0, 11.2, 11.3], "RPBE": [11.6, 11.7, 11.8], "range": [0.9, 0.7, 0.7], "range_without_RPBE": [0.9, 0.7, 0.7]}}, "backward": {"rev-vdW-DF2_zero_point_change_to_the_top_eV": -0.04, "rev-vdW-DF2_prefactor_over_the_top_at_300_°C_per_s": "1.5e+12", "log10_rate_constant_per_s": {"rev-vdW-DF2": [2.9, 4.5, 5.7], "r²SCAN+rVV10": [2.8, 4.5, 5.6], "optB88-vdW": [3.3, 4.8, 6.0], "RPBE": [2.3, 4.0, 5.3], "range": [1.0, 0.8, 0.7], "range_without_RPBE": [0.5, 0.3, 0.4]}}}, "in_rev-vdW-DF2": {"apart": {"Al(C2H5)(MeCp)*": "Al to 2 Al and 1 Sc; C to 1 Sc", "Al(C2H5)*": "Al to 3 Al", "(MeCp)*": "C to 1 Sc (×5)"}, "along_the_path": {"before": {"eV_against_the_top_on_the_structures_mesh": -0.06, "parting_Al1–C14_Å": 2.29, "bonded": "Al to 3 Al and 1 Sc; C to 1 Sc"}, "top": {"eV_against_the_top_on_the_structures_mesh": 0.0, "parting_Al1–C14_Å": 2.3, "bonded": "Al to 3 Al and 1 Sc; C to 1 Sc (×2)"}, "after": {"eV_against_the_top_on_the_structures_mesh": -0.62, "parting_Al1–C14_Å": 3.41, "bonded": "Al to 3 Al; C to 1 Sc (×5)"}}, "at_the_top": {"bonds_to_the_slab_Å": {"Al1–Al(s)": [2.62, 2.65, 2.95], "Al1–Sc(s)": [3.33], "C18–Sc(s)": [2.55], "C20–Sc(s)": [2.67]}, "own_bonds_Å": {"Al1–C2": 2.02, "C2–C5": 1.53, "C9–C13": 1.49, "Al1–C14": 2.3, "C13–C14": 1.43, "C14–C16": 1.44, "C16–C18": 1.41, "C13–C20": 1.41, "C18–C20": 1.43}, "bader_charge_e": -0.4, "bader_charges_e": {"Al1": 1.05, "C2": -0.61, "C5": -0.01, "C9": 0.02, "C13": -0.04, "C14": -0.36, "C16": -0.14, "C18": -0.19, "C20": -0.17}, "work_function_eV": {"clean": 4.43, "with_it": 3.86}, "d_band_centre_of_the_bonded_atoms_when_clean_eV": 1.95, "largest_move_of_a_slab_atom_Å": 0.53, "wavenumbers_cm-1": "27i 43 55 71 91 112 116 120 124 163 183 216 241 254 270 280 336 541 580 592 609 621 689 722 783 816 834 902 919 927 960 989 1000 1006 1025 1057 1140 1203 1211 1220 1317 1319 1357 1369 1372 1394 1417 1428 1436 1464 1469 2792 2899 2904 2913 2947 2951 2961 3002 3076 3091 3110 3123", "structure_Å": "Al1 0.00 0.00 1.95; C2 -0.90 -1.16 3.34; H3 -0.16 -1.90 3.70; H4 -1.12 -0.50 4.20; C5 -2.18 -1.86 2.90; H6 -1.96 -2.63 2.13; H7 -2.68 -2.41 3.72; H8 -2.93 -1.15 2.50; C9 3.10 2.33 3.43; H10 3.47 1.43 2.92; H11 3.70 3.18 3.08; H12 3.28 2.20 4.51; C13 1.64 2.54 3.17; C14 0.61 1.61 3.48; H15 0.75 0.76 4.15; C16 -0.66 2.25 3.22; H17 -1.65 1.84 3.42; C18 -0.39 3.55 2.74; H19 -1.14 4.32 2.58; C20 1.03 3.73 2.71; H21 1.55 4.67 2.53; Sc(s) 0.13 2.91 0.33; Al(s) 0.12 -2.11 -0.10; Al(s) -1.44 0.48 -0.18; Al(s) 1.63 0.43 -0.10"}}, "run_times": ["a search for a fragment's poses with the learned potential PET-MAD (85 atoms): 906 s on 16 vCPUs (AMD EPYC).", "a search for a step's saddles with the learned potential PET-MAD (85 atoms): 1,518 s on 16 vCPUs (AMD EPYC).", "rev-vdW-DF2 search for a saddle and its ends in our DFT code, with the learned potential PET-MAD choosing the steps, 2 runs (85 atoms): 374 to 441 s each on 16 vCPUs (AMD EPYC).", "rev-vdW-DF2 relaxation of a slab in our DFT code (64 atoms): 17 s on 16 vCPUs (AMD EPYC).", "rev-vdW-DF2 single point on a slab in our DFT code, with a search for lower electronic states, 3 runs (64 to 85 atoms): 14 to 272 s each on 16 vCPUs (AMD EPYC).", "r²SCAN+rVV10 single point on a slab in our DFT code, with a search for lower electronic states, 2 runs (64 to 85 atoms): 59 to 162 s each on 16 vCPUs (AMD EPYC).", "optB88-vdW single point on a slab in our DFT code, with a search for lower electronic states, 2 runs (64 to 85 atoms): 23 to 41 s each on 16 vCPUs (AMD EPYC).", "RPBE single point on a slab in our DFT code, with a search for lower electronic states, 2 runs (64 to 85 atoms): 12 to 33 s each on 16 vCPUs (AMD EPYC).", "searches for saddles and their ends with a learned potential, and not DFT (85 atoms): 28 s on one shared H100.", "rev-vdW-DF2 force constants of an adsorbate by finite differences in our DFT code, 4 runs (85 atoms): 375 to 474 s each on 16 vCPUs (AMD EPYC)."]}